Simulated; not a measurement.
{"formula": "Rb2U3PuO12", "space_group": "R-3m", "property": "relaxed structure and formation energy", "method": {"name": "r²SCAN+U (U = 1 eV on uranium and 1 eV on Pu)", "program": "dft", "known_error": "On 18 oxides and halides of Np and Pu in our tests, each left out of the fit of its elements' energies, it missed measured formation enthalpies by 0.04 eV per atom on average, but, partly against estimated enthalpies, it put some halides 0.05 to 0.27 too low."}, "notes": ["A learned potential took the relaxation's first steps, and DFT finished it. No distortion of lower symmetry was looked for, except any that an order of spins or orbitals brings, so the crystal may be unstable against one.", "The values with spin–orbit coupling rest on a further run, with no atom moved and the spins started along c. All the others leave it out.", "The hull is built from a list of measured and predicted phases of these elements, in the same method. Most of those were relaxed by a learned potential and then loosely by DFT, which in a few left the potential's cell as it was.", "The energies of the metals with a U, and of O₂, F₂ and Cl₂, each have a shift that is fitted to measured formation enthalpies.", "The density takes Pu's mass number as 244.", "A label such as O1 counts that element's sites, in the structure's order.", "The formation energy is relative to bcc Rb, uranium's fitted energy, Pu's fitted energy and O₂'s fitted energy.", "Our list of phases has no other structure of this formula, so none was compared.", "The moments on plutonium are the spins alone, without the orbital moment, which opposes the spin and is usually as large or larger. The real moments on plutonium, and their order, may be quite different, or they may vanish.", "Uranium and plutonium have no stable isotopes, so this crystal is radioactive.", "The formation energy isn't corrected for spin–orbit coupling.", "In our tests on UO₂, CeO₂ and CeF₃, the gap in r²SCAN+U was about 1 to 3 eV too narrow (against the measured gaps in Chen and Kaltsoyannis, J. Phys. Chem. C 126, 11426, 2022; Lukens et al., Chemical Science, 2023; and Itoh et al., Journal of Luminescence, 2009).", "With spin–orbit coupling a gap in r²SCAN+U is usually too narrow, so it needn't be nearer the real one than the gap without.", "r²SCAN+U can choose the wrong magnetic order, or give one to a crystal that really has none."], "caution": "Some of these results are doubtful; see the notes after them.", "structure": {"cell": {"a": 7.997, "c": 19.267}, "sites": [["Rb", "6c", 0, 0, 0.3404], ["U", "9d", 0.5, 0, 0.5], ["Pu", "3a", 0, 0, 0], ["O", "18h", 0.1228, 0.8772, 0.1883], ["O", "18h", 0.1323, 0.8677, 0.9347]], "relaxed_in": "r²SCAN+U (U = 1 eV on uranium and 1 eV on Pu)", "before_relaxation": {"source": "a calculated one from the Alexandria database", "space_group": "R-3m", "cell": {"a": 8.01, "c": 19.165}, "sites": [["Rb", "6c", 0, 0, 0.3595], ["U", "9d", 0.5, 0, 0.5], ["Pu", "3a", 0, 0, 0], ["O", "18h", 0.1249, 0.8751, 0.1873], ["O", "18h", 0.1324, 0.8676, 0.9364]]}}, "values": {"formation_energy_eV_per_atom": -3.071, "energy_above_hull_meV_per_atom": 72, "band_gap_eV": 1.84, "gap_is_direct": false, "least_direct_gap_eV": 1.85, "density_g_per_cm3": 6.17, "volume_Å3_per_atom": 19.76, "magnetic_order": "ferromagnetic", "kind_of_order_is_decided_in_this_method": false, "net_moment_μB_per_formula_unit": 4.0, "band_gap_with_spin_orbit_eV": 1.48, "dimensions_of_bonding": 3, "is_polar": false, "nearest_neighbours_Å": {"U–O": 2.01, "Pu–O": 2.22, "Rb–O": 3.11}, "neighbours": {"Rb": "6 O (3 at 3.11 and 3 at 3.39 Å) [3 more O at 3.95 Å]", "U": "6 O (2 at 2.01 and 4 at 2.11 Å) [UO₆ octahedron]", "Pu": "6 O at 2.22 Å [PuO₆ octahedron]", "O1": "2 U at 2.11 Å (142° apart) and 1 Rb at 3.39 Å", "O2": "1 U at 2.01 Å, 1 Pu at 2.22 Å and 1 Rb at 3.11 Å"}, "shortest_distances_of_other_pairs_Å": {"U–Pu": 3.95, "U–U": 4.0}, "lowest_mixture_of_other_formulas": [{"formula": "Rb4U5O17", "space_group": "Pbcn", "share_of_atoms": 0.722, "formation_energy_eV_per_atom": -3.034, "structure_is_from": "the Materials Project"}, {"formula": "PuO2", "space_group": "Fm-3m", "share_of_atoms": 0.167, "formation_energy_eV_per_atom": -3.613, "structure_is_from": "the Materials Project"}, {"formula": "UO3", "space_group": "I4/mmm", "share_of_atoms": 0.111, "formation_energy_eV_per_atom": -3.15, "structure_is_from": "our own calculations"}], "energy_above_that_mixture_meV_per_atom": 72}, "notes_on_the_results": {"notes": ["Through its 6 O, U shares corners with 4 U (U–O–U 142°) and 2 Pu. Through its 6 O, Pu shares corners with 6 U. That count leaves out Rb.", "The magnetic order is undecided, since the lowest states are too close to rank with confidence. The spins lie 7.9 Å or more apart and hardly couple, so they would be paramagnetic at all but the lowest temperatures.", "Occupations of the f shells' natural orbitals, out of 1 for each spin, with U = 1 eV on Pu and 1 eV on uranium: U, majority 0.35, 0.26, 0.25, 0.15, 0.13, 0.12, 0.00 and minority 0.33, 0.25 × 2, 0.14, 0.13, 0.12, 0.00; Pu, majority 0.98 × 4, 0.16 × 2, 0.12 and minority 0.11 × 3, 0.04 × 3, 0.00. These 5f orbitals are found without spin–orbit coupling, which would mix them, so the real states are combinations of them.", "The electrons with a U may settle in several states, and this is the lowest that a search found in this cell.", "The band gap is indirect, from Γ to the zone-boundary point k = (0, 0, 1.5). Both edges of the gap belong to the majority spin. The least direct gap within one spin lies at Γ. Here k is in the reciprocal axes of the conventional cell."]}, "run_times": {"relaxation_and_ground_state": ["The learned potential PET-OMat, first guess at the structure, which DFT may not use (18 atoms): 6 s on 4 vCPUs (Intel Xeon).", "r²SCAN+U single point, 7 runs (spin-polarised): from 33 s (18 atoms, 3×3×3 k-mesh, light settings) to 84 s (36 atoms, 16 k-points, light settings) on 4 vCPUs (Intel Xeon), summing to 6.2 min.", "r²SCAN+U single point, 5 runs (spin-polarised): from 23 s (36 atoms, 16 k-points, light settings) to 4.2 min (36 atoms, 64 k-points) on 16 vCPUs, summing to 7.0 min.", "r²SCAN+U search for the lowest filling of the orbitals, 2 runs (18 atoms, 2×2×2 k-mesh, spin-polarised, light settings): 40 s to 2.4 min each on 4 vCPUs (Intel Xeon).", "r²SCAN+U relaxation (18 atoms, 3×3×3 k-mesh, spin-polarised, 13 steps): 1.8 min on 16 vCPUs (Intel Xeon).", "r²SCAN+U single point with band energies, 2 runs (18 atoms, 128 k-points, spin-polarised): 57 s (bands at 27 k-points) and 58 s (bands at 39 k-points) on 16 vCPUs (Intel Xeon).", "r²SCAN+U single point with band energies (18 atoms, 16 k-points, bands at 10 k-points, spin-polarised): 57 s on 4 vCPUs (Intel Xeon).", "r²SCAN+U+SOC single point with band energies, 2 runs (18 atoms, 16 k-points): 2.1 min (bands at 10 k-points) and 11 min (with a search for the band edges over many further k-points) on 16 vCPUs (Intel Xeon).", "Together these used 7.0 vCPU-hours."]}}